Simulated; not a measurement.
{"formula": "Ti6PtZn", "space_group": "Pm-3", "property": "a calculation that gave no result", "of": {"calculation": "magnetocrystalline anisotropy", "settings": {"functional": "r2SCAN", "self-consistent": false}}, "method": {"name": "magnetocrystalline anisotropy, for the crystal as relaxed in r²SCAN", "program": "dft"}, "caution": "The crystal's structure or ground state is in some doubt; see the notes after the results.", "structure": {"cell": {"a": 5.038}, "sites": [["Ti", "6f", 0.2507, 0, 0.5], ["Pt", "1a", 0, 0, 0], ["Zn", "1b", 0.5, 0.5, 0.5]], "relaxed_in": "r²SCAN", "starting_structure": "a calculated one from the Open Quantum Materials Database"}, "ground_state": {"method": "r²SCAN", "program": "dft", "energy_above_hull_meV_per_atom": 14, "magnetic_order": "antiferromagnetic"}, "notes_on_the_results": {"notes": ["The anisotropy is not settled, since the spins' response to spin–orbit coupling could not be solved.", "The remaining notes are on the crystal's structure and ground state.", "DFT often gives a metal weak moments that the real one lacks, so this one's may not be real.", "In its magnetic order, a distortion strains the crystal by up to 0.2% and shifts atoms by up to 0.01 Å, which is averaged out in the structure that is given."]}, "run_times": {"this_calculation": ["r²SCAN single point with force-theorem magnetic anisotropy, stopped by an error (16 atoms, 196 k-points, spin-polarised): 47 s on 16 vCPUs (AMD EPYC)."]}}